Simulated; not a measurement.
{"formula": "MgV2Pt9", "space_group": "P4/mmm", "property": "plasma frequency and Fermi velocity", "method": {"name": "r²SCAN", "program": "The DFT code and BoltzTraP2 26.3.1", "known_error": "In our tests on 28 metals, its plasma frequencies missed the measured ones by 13% in the median and were mostly too high, most of all in the magnets Fe and FeSn, at 1.7 and 2.6 times the measured."}, "notes": ["BoltzTraP2 interpolated the bands from 760 irreducible k-points. The sums over the Fermi surface are at 300 K, without spin–orbit coupling. The plasma frequency is Drude's, unscreened. All electrons are taken to have one mean free path λ, which isn't calculated. Correlations that make electrons heavier are left out.", "These are the figures of the magnetic order that is given, and can change much with that order.", "The remaining notes are on the crystal's structure and ground state.", "r²SCAN can give a metal moments that are too large, or that the real one lacks, and can choose the wrong order."], "values": {"plasma_frequency_eV": 3.84, "rms_fermi_velocity_1e5_m_per_s": 3.43, "resistivity_times_mean_free_path_1e-16_ohm_m2": 12.7, "lowest_plasma_frequency_eV": 2.61, "highest_plasma_frequency_eV": 4.32, "resistivity_times_mean_free_path_along_best_axis_1e-16_ohm_m2": 10.3, "resistivity_times_mean_free_path_along_worst_axis_1e-16_ohm_m2": 23.7}, "structure": {"cell": {"a": 3.895, "c": 11.767}, "sites": [["Mg", "1a", 0, 0, 0], ["V", "2g", 0, 0, 0.3292], ["Pt", "1c", 0.5, 0.5, 0], ["Pt", "2e", 0, 0.5, 0.5], ["Pt", "2h", 0.5, 0.5, 0.3354], ["Pt", "4i", 0, 0.5, 0.1718]], "relaxed_in": "r²SCAN", "starting_structure": "a calculated one from the Alexandria database"}, "ground_state": {"method": "r²SCAN", "program": "dft", "energy_above_hull_meV_per_atom": 0, "magnetic_order": "antiferromagnetic"}, "notes_on_the_results": {"notes": ["The plasma frequency is 4.32 eV in the ab plane and 2.61 along c, with a root mean square of 3.84. On their own k-mesh, these sums have 0.71 states per eV and atom at the Fermi level.", "The resistivity times λ is 10.3 × 10⁻¹⁶ Ω m² in the ab plane and 23.7 along c, with a harmonic mean of 12.7."]}, "run_times": {"this_property": ["r²SCAN single point with band energies, 8 runs (12 atoms, 486 k-points, spin-polarised): from 29 s (bands at 56 k-points) to 76 s (bands at 320 k-points) on 16 vCPUs (AMD EPYC), summing to 7.9 min.", "BoltzTraP2, band interpolation and Boltzmann transport, 4 runs (12 atoms, 20 bands): from 5 s (56 irreducible k-points) to 12 s (760 irreducible k-points) on 4 vCPUs (AMD EPYC), summing to 31 s.", "Together these used 2.1 vCPU-hours."]}}